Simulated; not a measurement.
{"formula": "TlAgMnCl5", "space_group": "P-1", "property": "refractive index and optical absorption", "method": {"name": "r²SCAN+U+rVV10 by independent particles, moved to HSE06's gap, without excitons, local fields, phonons or spin–orbit coupling", "program": "dft", "known_error": "Our tests don't cover a spectrum that fails its checks."}, "notes": ["HSE06 can hold up moments and open a false gap in a compound that is really a metal, as many with one d electron or a mixed valence are.", "The remaining notes are on the crystal's structure and ground state.", "In our tests on five chlorides and bromides, the gap in r²SCAN with a U was up to 1.5 eV too narrow.", "r²SCAN+U+rVV10 can choose the wrong magnetic order, or give one to a crystal that really has none."], "caution": "Some of these results are doubtful; see the notes after them.", "values": {"refractive_index_at_589_nm": null, "onset_of_direct_absorption_at_1_per_μm_eV": null}, "structure": {"cell": {"a": 6.976, "b": 7.419, "c": 9.111, "alpha": 101.29, "beta": 103.22, "gamma": 115.1}, "sites": [["Tl", "2i", 0.2148, 0.5854, 0.8186], ["Ag", "1a", 0, 0, 0], ["Ag", "1h", 0.5, 0.5, 0.5], ["Mn", "2i", 0.4888, 0.1552, 0.678], ["Cl", "2i", 0.1696, 0.8226, 0.1464], ["Cl", "2i", 0.1871, 0.2009, 0.5105], ["Cl", "2i", 0.3069, 0.0877, 0.8773], ["Cl", "2i", 0.3086, 0.7754, 0.5265], ["Cl", "2i", 0.3133, 0.4423, 0.2071]], "relaxed_in": "r²SCAN+U+rVV10 (U = 1.7 eV on Mn)", "starting_structure": "a calculated one from the Alexandria database"}, "ground_state": {"method": "r²SCAN+U+rVV10", "program": "dft", "energy_above_hull_meV_per_atom": 49, "magnetic_order": "antiferromagnetic", "kind_of_order_is_decided_in_this_method": false}, "notes_on_the_results": {"notes": ["The unshifted direct gap is under 0.15 eV. The dipoles grow as one over that gap, and a shift doesn't shrink them, so the absorption near the edge can be far too high. So none of the figures in these notes is given as a value.", "Optical spectrum by independent particles, in the DFT code with r²SCAN+U+rVV10, without excitons, local fields, phonons or spin–orbit coupling. Every transition is moved up by 0.54 eV, which makes the least direct gap 0.65 eV, as in HSE06. The band gap in HSE06 is 0.61 eV, and without phonons nothing is absorbed between the two.", "The transition across r²SCAN+U+rVV10's least direct gap is forbidden or nearly so: its Kane energy 2|p|²/m is under 0.01 eV. No transition at that point up to 3.0 eV higher has a mean Kane energy of 1 eV.", "Averaged over polarisations, absorption reaches 1 per μm (10⁴ cm⁻¹) at 0.74 eV, which is 0.13 eV above the band gap of 0.61 eV, and 10 per μm at 0.97 eV. At 589 nm (2.10 eV) it is 9.5 per μm.", "Some polarisation reaches 1 per μm at 0.69 eV, and at 0.92 eV all of them do, a spread of 0.23 eV. The first polarisation lies at 56° from a and the last at 22° from b, 79° apart. In between, the strongest absorption falls back to 1.4 per μm, at 0.83 eV.", "Up to 8 eV, the mean ε₂, smoothed by 0.1 eV, has peaks of 21 at 1.1 eV, 1.6 at 2.5 eV and 5.2 at 7.0 eV.", "With the ions held, the mean permittivity is 9.84 in the static limit, for a long-wave index of 3.14 and a birefringence of 1.415. At 589 nm the mean refractive index is 1.47 (0.86 at 46° from a, 1.69 at 27° from b and 1.91 at 41° from c), with a birefringence of 1.047. That photon's energy lies above the direct gap, so the index there is the real part of a complex one, and can change fast with the wavelength. The mean index rises by 0.5724 from 656 to 486 nm, for an Abbe number of 0.8, which doesn't count, since the crystal absorbs at or near those wavelengths.", "Sunlight (AM1.5G) offers 62.0 mA/cm² above the band gap of 0.61 eV, of which a film 500 nm thick on a mirror, with no reflection at its front, absorbs 57.3. With only the radiative loss of a perfect absorber with that gap, the film's efficiency would be 17.6%.", "The shift exceeds the gap that it corrects, so the strength of the absorption near the edge is uncertain. In a magnet one shift for all transitions is crude, and those within an ion's own shell, which colour many such crystals, are missing. With Tl, spin–orbit coupling could lower the edge by anything from almost nothing to about 1.2 eV, and no value from this spectrum is corrected for that. If p, d or f levels of Tl form a band edge, spin–orbit coupling mixes them, which can brighten a weak or forbidden transition, though not one that parity forbids, and can shrink the spread between polarisations.", "The remaining notes are on the crystal's structure and ground state.", "The crystal's relaxation began in space group C2/c with 16 atoms in the primitive cell, and didn't keep that symmetry.", "The magnetic order is undecided, since a start with parallel spins from this structure ends lower.", "Against the structure on which the magnetic orders were first compared, the lowest one's relaxation strains the crystal by up to 4.2% and shifts atoms by up to 1.20 Å.", "Relaxed from the crystal's structure, a start with parallel spins ends as low or lower, so the magnetic order is in doubt.", "The ground state's band edges weren't searched for again with spin–orbit coupling, so its gap with that may be too wide."]}, "run_times": {"this_property": ["HSE06 single point with band energies, 3 runs (32 atoms, 12 k-points, bands at 7 k-points, spin-polarised): 1.7 to 3.5 min each on 32 vCPUs (Intel Xeon), summing to 8.0 min.", "PBEsol+U single point, 2 runs (32 atoms, 4 k-points, spin-polarised): 26 to 29 s each on 4 vCPUs (Intel Xeon).", "PBEsol+U search for the lowest filling of the orbitals (32 atoms, 4 k-points, spin-polarised, light settings): 81 s on 4 vCPUs (Intel Xeon).", "r²SCAN+U+rVV10 single point with independent-particle optics (32 atoms, 60 k-points, 30-point k-mesh for the optics, 327 bands, k·p interpolation between the k-points, spin-polarised): 7.0 min on 16 vCPUs (Intel Xeon).", "r²SCAN+U+rVV10 single point with independent-particle optics (32 atoms, 60 k-points, 1 k-point for the optics, 60 empty bands, spin-polarised): 2.2 min on 16 vCPUs (AMD EPYC).", "Together these used 6.9 vCPU-hours."]}}